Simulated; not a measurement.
{"formula": "Mn3As", "space_group": "I4/mmm", "property": "orbital make-up of the electronic states", "method": {"name": "r²SCAN, with Löwdin's projections of the states", "program": "our DFT code", "known_error": "In our tests on 61 crystals, our DFT code and VASP agreed within 0.05 eV on a centre and 1 point on a share nine times in ten, but another choice of orbitals often changes a share by 10 to 60% of itself, and typically moves a centre by 0.1 eV, or by 0.3 for an early metal's d and 0.7 for a metal's p."}, "notes": ["Our DFT code projects the states on free atoms' orbitals, made orthogonal by Löwdin's method, and our own script averages over energy, so counts and shares are approximate.", "A shell's centre is the mean energy of the middle 80% of its filled states, over all its element's atoms, and its marks are the means around their 10% and 90% points. Its count includes its share of the bonds, so a formally empty shell has one too.", "Energies are from the Fermi level, and states are counted down to −12 eV, or −17 for As 4s and As 4p. A shell may have gaps between its marks, so its centre is a mean and needn't be a level. Weight in a distant band can pull a mark far out, and the centre too.", "Densities of states are of both spins, and are converged to about 5%, except beside narrow peaks and in dips. Those at the Fermi level are averaged over about 0.1 eV, so beside a steep edge they take in its tail.", "The rest of the states lies in shells that aren't named, such as most elements' outer s, or in no orbital, as between the atoms. Most metals' empty p shells aren't projected on, so their neighbours' counts and shares take in part of that weight.", "The remaining notes are on the crystal's structure and ground state.", "r²SCAN can give a metal moments that are too large, or that the real one lacks, and can choose the wrong order.", "r²SCAN's large moments on Mn made several metals' volumes over 5% too large in our tests."], "structure": {"cell": {"a": 3.778, "c": 7.87}, "sites": [["Mn", "2a", 0, 0, 0], ["Mn", "4d", 0, 0.5, 0.25], ["As", "2b", 0, 0, 0.5]], "relaxed_in": "r²SCAN", "starting_structure": "a calculated one from the Alexandria database"}, "values": {"filled_shells": {"Mn 3d": {"electrons_per_atom": 5.7, "centre_eV": -2.97, "lower_mark_eV": -4.9, "upper_mark_eV": -0.9}, "As 4s": {"electrons_per_atom": 1.7, "centre_eV": -12.39, "lower_mark_eV": -13.3, "upper_mark_eV": -6.1}, "As 4p": {"electrons_per_atom": 4.1, "centre_eV": -4.94, "lower_mark_eV": -7.1, "upper_mark_eV": -1.6}}, "states_at_the_fermi_level_per_eV_per_atom": 0.53, "mean_states_per_eV_per_atom_in_ranges_from_the_fermi_level": {"−1.5 to 0 eV": 0.6, "−0.3 to 0 eV": 0.59, "0 to 0.3 eV": 0.62, "0 to 1.5 eV": 0.88}, "shares_at_the_fermi_level_percent": {"Mn 3d": 73, "As 4p": 5, "As 4s": 2, "the rest": 20}, "states_at_the_fermi_level_per_eV_per_atom_of_its_element": {"Mn 3d": 0.52, "As 4s": 0.046, "As 4p": 0.11}}, "ground_state": {"method": "r²SCAN", "program": "our DFT code", "energy_above_hull_meV_per_atom": 122, "magnetic_order": "ferrimagnetic"}, "notes_on_the_results": {"notes": ["Within 1.5 eV of the Fermi level the density of states, per eV and atom and averaged over about 0.1 eV, is highest (1.68) at +1.45 eV. Within 1.5 eV of the Fermi level it is lowest (0.41) at −1.15 eV.", "The remaining notes are on the crystal's structure and ground state.", "The crystal's relaxation began in space group Fm-3m with 4 atoms in the primitive cell, and didn't keep that symmetry.", "The crystal lies 122 meV per atom above another structure of this formula, one from the Materials Project in space group Cmcm."]}, "run_times": {"this_property": ["Our DFT code, r²SCAN single point with density of states (4 atoms, 10×10×10 k-mesh, 19×19×19 k-mesh for the density of states, spin-polarised): 2.4 min on 4 vCPUs (Intel Xeon)."]}}